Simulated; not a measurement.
{"formula": "AuScO3", "space_group": "Cmmm", "property": "Mössbauer parameters", "of": {"nucleus": "197Au"}, "method": {"name": "r²SCAN", "program": "dft", "known_error": "Those of linear gold(I) were 11 to 38% too small, and those of square-planar gold(III) up to 1.9 mm/s off, most of all where the measured one is near zero."}, "notes": ["Spin–orbit coupling is left out, which can move the gradients at and beside Au. In our tests it moved some heavy elements' by next to nothing, and Bi's in Bi₂Se₃ by over half.", "Where the asymmetry is near 1, the signs and Vzz's axis say little."], "caution": "The crystal's structure or ground state is in some doubt; see the notes after the results.", "values": {"sites": {"Au1": {"isomer_shift_mm_per_s": null, "quadrupole_splitting_mm_per_s": 2.54, "Vzz_1e21_V_per_m2": 20.8, "asymmetry": 0.98}, "Au2": {"isomer_shift_mm_per_s": null, "quadrupole_splitting_mm_per_s": 1.37, "Vzz_1e21_V_per_m2": 12.9, "asymmetry": 0.15, "Vzz_axis": "along c"}}}, "structure": {"cell": {"a": 8.07, "b": 10.085, "c": 3.159}, "sites": [["Au", "2a", 0, 0, 0], ["Au", "2b", 0.5, 0, 0], ["Sc", "4f", 0.25, 0.25, 0.5], ["O", "4j", 0, 0.1312, 0.5], ["O", "8p", 0.1697, 0.3604, 0]], "relaxed_in": "r²SCAN", "starting_structure": "a calculated one from the Alexandria database"}, "ground_state": {"method": "r²SCAN", "program": "dft", "energy_above_hull_meV_per_atom": 49, "magnetic_order": "none"}, "notes_on_the_results": {"notes": ["The parameters are for atoms at rest. Velocities are for the γ ray of 77.3 keV. The splitting has the sign of eQVzz, for the ground level's tabulated quadrupole moment Q of +547 mb (Stone, IAEA, INDC(NDS)-0833, 2021). A site's number counts its element's sites in the structure's order.", "At Au1 the isomer shift comes out as +0.08 mm/s.", "At Au1 the asymmetry is so near 1 that the quadrupole splitting and Vzz have no sign.", "At Au2 the isomer shift comes out as +1.48 mm/s.", "By Löwdin's projections in the DFT code, Au1's d orbitals hold 9.03 electrons, and dxy + dx²−y² − (dxz + dyz)/2 − dz² is +0.34, with z along the axis of Vzz; Au2's d orbitals hold 8.95 electrons, and dxy + dx²−y² − (dxz + dyz)/2 − dz² is −0.73, with z along the axis of Vzz. These counts move charge from anions to cations, so they compare only between sites with like neighbours, and to about 0.03 electron. A positive imbalance makes Vzz more positive, but uneven p orbitals, which aren't counted, often outweigh it.", "The isomer shift is against a source in Pt, from the density at the nucleus by a straight line that is fitted to the measured shifts of 12 sites. It misses those by nearly a fifth of their range, so the shift isn't given as a value.", "The remaining notes are on the crystal's structure and ground state.", "In our tests on compounds of Rh, Ir, Pd, Pt or Au with oxygen or a halogen, so narrow a gap in r²SCAN was typically 45 to 65% narrower than HSE06's, which may itself be too wide."]}, "run_times": {"this_property": ["r²SCAN single point with electric field gradients (10 atoms, 300 k-points): 18 s on 4 vCPUs (Intel Xeon).", "r²SCAN single point (10 atoms, 300 k-points): 14 s on 4 vCPUs (AMD EPYC).", "Together these used 2.1 vCPU-minutes."]}}